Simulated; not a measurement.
{"formula": "Sc4CoTe", "space_group": "P2_1/m", "property": "relaxed structure and formation energy", "method": {"name": "r²SCAN", "program": "dft", "known_error": "On magnetic metals in our tests, it missed measured formation enthalpies by 0.08 eV per atom and volumes by 2% on average. Its competing phases and elements may have used any of our builds. Put on one zero, their energies agreed within 0.13 meV per atom in nine of ten, but about one magnetic run in fifty ended in another state."}, "notes": ["A learned potential took the relaxation's first steps, and DFT finished it. No distortion of lower symmetry was looked for, except any that an order of spins or orbitals brings, so the crystal may be unstable against one.", "The values with spin–orbit coupling rest on a further run, with no atom moved and the spins started along c. All the others leave it out.", "The hull is built from a list of measured and predicted phases of these elements, in the same method. Most of those were relaxed by a learned potential and then loosely by DFT, which in a few left the potential's cell as it was.", "In our tests the cohesive energies of 22 transition metals missed by 0.4 eV per atom on average, and a compound carries its elements' errors in proportion.", "The states at the Fermi level are averaged over about 0.1 eV.", "A label such as Sc1 counts that element's sites, in the structure's order.", "The formation energy is relative to hcp Sc (ferromagnetic in r²SCAN, unlike the real metal; the moments lower that metal by about 40 meV per Sc atom), ferromagnetic fcc Co (lower in r²SCAN than its usual form) and trigonal Te.", "Our list of phases has no other structure of this formula, so none was compared."], "caution": "Some of these results are doubtful; see the notes after them.", "values": {"formation_energy_eV_per_atom": -0.506, "energy_above_hull_meV_per_atom": 61, "cohesive_energy_eV_per_atom": 4.36, "band_gap_eV": 0.0, "states_at_fermi_level_per_eV_per_atom": 0.53, "unenhanced_sommerfeld_coefficient_mJ_per_K2_per_mol_of_atoms": 1.25, "density_g_per_cm3": 4.76, "volume_Å3_per_atom": 21.31, "magnetic_order": "antiferromagnetic", "kind_of_order_is_decided_in_this_method": false, "net_moment_μB_per_formula_unit": 0.0, "formation_energy_with_spin_orbit_eV_per_atom": -0.503, "band_gap_with_spin_orbit_eV": 0.0, "states_at_fermi_level_with_spin_orbit_per_eV_per_atom": 0.53, "dimensions_of_bonding": 3, "is_polar": false, "nearest_neighbours_Å": {"Sc–Co": 2.46, "Sc–Te": 2.94}, "neighbours": {"Sc1": "3 Co (1 at 2.46 and 2 at 3.15 Å), 1 Te at 2.95 Å and 8 Sc at 3.12 to 3.59 Å", "Sc2": "1 Co at 2.49 Å, 4 Te (1 at 2.94, 1 at 3.13 and 2 at 3.24 Å) and 4 Sc (2 at 3.44 and 2 at 3.50 Å)", "Sc3": "2 Co at 2.55 and 2.65 Å (106° apart), 8 Sc at 3.02 to 3.50 Å and 2 Te at 3.06 and 3.11 Å", "Co": "8 Sc (6 at 2.46 to 2.65 and 2 at 3.15 Å)", "Te": "9 Sc at 2.94 to 3.24 Å"}, "lowest_mixture_of_other_formulas": [{"formula": "Sc6CoTe2", "space_group": "P-62m", "share_of_atoms": 0.75, "formation_energy_eV_per_atom": -0.691, "structure_is_from": "the Materials Project"}, {"formula": "ScCo", "space_group": "Pm-3m", "share_of_atoms": 0.167, "formation_energy_eV_per_atom": -0.295, "structure_is_from": "the Materials Project"}, {"formula": "Sc", "share_of_atoms": 0.083}], "energy_above_that_mixture_meV_per_atom": 61}, "structure": {"cell": {"a": 5.546, "b": 6.063, "c": 8.085, "beta": 109.8}, "sites": [["Sc", "2e", 0.1594, 0.25, 0.0958], ["Sc", "2e", 0.7105, 0.25, 0.6199], ["Sc", "4f", 0.3095, 0.5007, 0.8077], ["Co", "2e", 0.6991, 0.25, 0.9257], ["Te", "2e", 0.1496, 0.25, 0.4582]], "relaxed_in": "r²SCAN", "before_relaxation": {"source": "a calculated one from the Alexandria database", "space_group": "P2_1/m", "cell": {"a": 5.579, "b": 6.03, "c": 8.13, "beta": 109.99}, "sites": [["Sc", "2e", 0.1571, 0.25, 0.0925], ["Sc", "2e", 0.7176, 0.25, 0.6221], ["Sc", "4f", 0.3102, 0.5001, 0.8057], ["Co", "2e", 0.6986, 0.25, 0.9274], ["Te", "2e", 0.1533, 0.25, 0.4567]]}}, "notes_on_the_results": {"notes": ["Through its 1 Te, Sc1 shares corners with 8 Sc (Sc–Te–Sc 66 to 145°). Through its 4 Te, Sc2 shares edges with 8 Sc, and corners with 16 Sc (Sc–Te–Sc 70 to 143°). Through its 2 Te, Sc3 shares edges with 3 Sc, and corners with 10 Sc (Sc–Te–Sc 58 to 145°). That count leaves out Co.", "The magnetic order is undecided, since the lowest states are too close to rank with confidence. Only some starts reach its moments, and DFT often gives such a metal moments that the real one lacks, so this one's may not be real."]}, "run_times": {"relaxation_and_ground_state": ["The learned potential PET-OMat, first guess at the structure, which DFT may not use (12 atoms): 11 s on 4 vCPUs (AMD EPYC).", "r²SCAN single point, 3 runs (12 atoms): from 18 s (160 k-points, light settings) to 39 s (36 k-points, spin-polarised) on 4 vCPUs, summing to 78 s.", "r²SCAN single point, 10 runs: from 16 s (12 atoms, 150 k-points, spin-polarised, light settings) to 90 s (12 atoms, 350 k-points, spin-polarised) on 16 vCPUs (AMD EPYC), summing to 5.7 min.", "r²SCAN relaxation, 2 runs (12 atoms): 21 s (160 k-points, 6 steps) and 2.5 min (350 k-points, spin-polarised, 5 steps) on 16 vCPUs (AMD EPYC).", "r²SCAN single point with band energies (12 atoms, 350 k-points, bands at 273 k-points, spin-polarised): 1.7 min on 16 vCPUs (AMD EPYC).", "r²SCAN single point with density of states (12 atoms, 72 k-points, 576-point k-mesh for the density of states, spin-polarised): 43 s on 16 vCPUs (AMD EPYC).", "r²SCAN+SOC single point with density of states (12 atoms, 72 k-points, 576-point k-mesh for the density of states): 2.8 min on 16 vCPUs (AMD EPYC).", "Together these used 3.8 vCPU-hours."]}}